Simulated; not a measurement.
{"formula": "Mg2GeSe4", "space_group": "Pnma", "property": "self-trapping of a carrier as a small polaron", "of": {"carrier": "electron"}, "method": {"name": "r²SCAN supercell at one k-point, searched from several distortions in PBEsol, with the carrier's self-interaction avoided by taking its energy from an orbital of the distorted, neutral cell and its forces from a run with a twentieth of it, and corrected for the cell's size", "program": "VASP 6.6.1, with our DFT code for the permittivities, and pydefect 0.10.1 for the correction", "known_error": "In 34 cases in oxides and halides, of which only three were free holes, it agreed with measurement on whether a carrier traps itself."}, "notes": ["A starting distortion around a single atom was calculated for Ge, and for no other element.", "The remaining notes are on the crystal's structure and ground state.", "The gap in r²SCAN is typically 20 to 30% too narrow, by our tests."], "caution": "The crystal's structure or ground state is in some doubt; see the notes after the results.", "values": {"trapping_energy_eV": 0.0}, "structure": {"cell": {"a": 13.503, "b": 7.856, "c": 6.341}, "sites": [["Mg", "4a", 0, 0, 0], ["Mg", "4c", 0.2312, 0.25, 0.4968], ["Ge", "4c", 0.4116, 0.25, 0.9108], ["Se", "4c", 0.0709, 0.25, 0.748], ["Se", "4c", 0.4073, 0.25, 0.2787], ["Se", "8d", 0.168, 0.5157, 0.2458]], "relaxed_in": "r²SCAN", "starting_structure": "a calculated one from the Materials Project"}, "ground_state": {"method": "r²SCAN", "program": "our DFT code", "energy_above_hull_meV_per_atom": 0, "magnetic_order": "none"}, "notes_on_the_results": {"notes": ["The supercell has 56 atoms, and its images lie 10.1 Å apart. In that cell, at one mean-value k-point, away from Γ, VASP relaxed one starting distortion with PBEsol, and then with r²SCAN the lowest that stayed localised. In r²SCAN, at that k-point, the undistorted cell's lowest empty orbital is 66% on Se and 32% on Ge, counting only what lies within spheres about the atoms, which would miss much of it if it is s-like. The electron's level is the energy of the lowest empty orbital of the distorted, neutral cell.", "A localised electron is only metastable, and costs 0.11 eV more than a free one at the conduction-band bottom. So the trapping energy is given as 0. Its level lies 0.50 eV below that edge, and the distortion costs 0.61 eV.", "26% of its orbital is on one Ge, with 58% in all on four Se nearby. The Ge's 4 bonds to Se, of 2.34 to 2.38 Å, lengthen by between 0.13 and 0.16 Å.", "These energies already include pydefect's correction for the cell's small size, mostly for the ions' polarisation beyond it. It lowers the electron's energy by 0.12 eV and deepens its level by 0.24 eV, but those parts depend on the supercell, and only the totals belong to the crystal. The correction uses a high-frequency permittivity of 5.6 to 6.6 by axis, and a static permittivity of 9.8 to 11.5 by axis.", "The remaining notes are on the crystal's structure and ground state.", "Learned potentials relaxed some other structures of this formula and put them higher, and DFT didn't calculate them, so one may still be lower."]}, "run_times": {"this_property": ["Our DFT code, r²SCAN single point (28 atoms, 18 k-points): 24 s on 4 vCPUs (AMD EPYC).", "Our DFT code, r²SCAN DFPT Γ-point phonons, permittivity and Born charges with their ground state (28 atoms, 24 k-points, further k-points of its own for the field's response): 5.5 min on 16 vCPUs (AMD EPYC).", "pydefect, finite-size charge corrections, 2 runs: 3 to 4 s each on 4 vCPUs (AMD EPYC)."]}}